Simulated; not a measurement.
{"formula": "ScCrIr2Sb2", "space_group": "Pmn2_1", "property": "relaxed structure and formation energy", "method": {"name": "r²SCAN", "program": "our DFT code", "known_error": "On magnetic metals in our tests, it missed measured formation enthalpies by 0.08 eV per atom and volumes by 2% on average. Its competing phases and elements may have used any of our builds. Put on one zero, their energies agreed within 0.13 meV per atom in nine of ten, but about one magnetic run in fifty ended in another state."}, "notes": ["A learned potential took the relaxation's first steps, and DFT finished it. No distortion of lower symmetry was looked for, except any that an order of spins or orbitals brings, so the crystal may be unstable against one.", "The values with spin–orbit coupling rest on a further run, with no atom moved and the spins started along c. All the others leave it out. In our tests on six compounds, our DFT code and VASP differed by 0.01 eV per atom on average in the coupling's effect on the formation energy.", "The hull is built from a list of measured and predicted phases of these elements, in the same method. Most of those were relaxed by a learned potential and then loosely by DFT, which in a few left the potential's cell as it was.", "In our tests the cohesive energies of 22 transition metals missed by 0.4 eV per atom on average, and a compound carries its elements' errors in proportion.", "The states at the Fermi level are averaged over about 0.1 eV.", "A label such as Ir1 counts that element's sites, in the structure's order.", "Our list of phases has no other structure of this formula, so none was compared.", "r²SCAN puts the magnetic metals Cr, Fe and Co too low in energy beside many of their compounds, so one that has been made can seem unstable, most of all where that element is among its competing phases. In our tests, the formation energies of CoSb, Co₂P, Zr₂Co, HfCo₂, FeGe, FeSi and Cr₃Si lay about 0.1 to 0.2 eV per atom above measured ones, but those of Pt's alloys with Cr or Fe (CrPt₃, FePt, FePt₃ and Fe₃Pt) lay about as far below.", "A non-collinear magnetic order, of which none was calculated, may be lower.", "r²SCAN can give a metal moments that are too large, or that the real one lacks, and can choose the wrong order."], "caution": "Some of these results are doubtful; see the notes after them.", "structure": {"cell": {"a": 4.393, "b": 8.756, "c": 6.184}, "sites": [["Sc", "2a", 0, 0.1262, 0], ["Cr", "2a", 0, 0.6227, 0.0111], ["Ir", "2a", 0, 0.3836, 0.2677], ["Ir", "2a", 0, 0.8636, 0.2428], ["Sb", "2a", 0, 0.1242, 0.4959], ["Sb", "2a", 0, 0.6255, 0.5193]], "relaxed_in": "r²SCAN", "before_relaxation": {"source": "a calculated one from the Open Quantum Materials Database", "space_group": "Pmn2_1", "cell": {"a": 4.405, "b": 8.734, "c": 6.178}, "sites": [["Sc", "2a", 0, 0.1272, 0], ["Cr", "2a", 0, 0.6201, 0.0236], ["Ir", "2a", 0, 0.3881, 0.2748], ["Ir", "2a", 0, 0.8565, 0.239], ["Sb", "2a", 0, 0.1227, 0.492], ["Sb", "2a", 0, 0.626, 0.5309]]}}, "values": {"formation_energy_eV_per_atom": -0.624, "energy_above_hull_meV_per_atom": 13, "cohesive_energy_eV_per_atom": 5.1, "band_gap_eV": 0.0, "states_at_fermi_level_per_eV_per_atom": 0.61, "unenhanced_sommerfeld_coefficient_mJ_per_K2_per_mol_of_atoms": 1.45, "density_g_per_cm3": 10.12, "volume_Å3_per_atom": 19.82, "magnetic_order": "antiferromagnetic", "kind_of_order_is_decided_in_this_method": true, "net_moment_μB_per_formula_unit": 0.0, "formation_energy_with_spin_orbit_eV_per_atom": -0.611, "band_gap_with_spin_orbit_eV": 0.0, "states_at_fermi_level_with_spin_orbit_per_eV_per_atom": 0.58, "dimensions_of_bonding": 3, "is_polar": true, "nearest_neighbours_Å": {"Cr–Ir": 2.55, "Ir–Sb": 2.63, "Sc–Ir": 2.71}, "neighbours": {"Sc": "4 Ir (2 at 2.71, 1 at 2.75 and 1 at 2.80 Å) and 6 Sb at 3.07 to 3.12 Å", "Cr": "4 Ir (1 at 2.55, 1 at 2.63 and 2 at 2.66 Å) and 6 Sb at 3.04 to 3.14 Å", "Ir1": "3 Cr (1 at 2.63 and 2 at 2.66 Å), 4 Sb (1 at 2.63, 1 at 2.67 and 2 at 2.68 Å) and 1 Sc at 2.80 Å", "Ir2": "1 Cr at 2.55 Å, 4 Sb (2 at 2.68, 1 at 2.70 and 1 at 2.77 Å) and 3 Sc (2 at 2.71 and 1 at 2.75 Å)", "Sb1": "4 Ir (1 at 2.67, 2 at 2.68 and 1 at 2.77 Å), 4 Sc (1 at 3.07, 2 at 3.10 and 1 at 3.12 Å) and 2 Cr at 3.12 Å", "Sb2": "4 Ir (1 at 2.63, 2 at 2.68 and 1 at 2.70 Å), 4 Cr (1 at 3.04, 2 at 3.09 and 1 at 3.14 Å) and 2 Sc at 3.09 Å"}, "lowest_mixture_of_other_formulas": [{"formula": "ScIrSb", "space_group": "F-43m", "share_of_atoms": 0.5, "formation_energy_eV_per_atom": -0.973, "structure_is_from": "OQMD"}, {"formula": "IrSb2", "space_group": "P2_1/c", "share_of_atoms": 0.25, "formation_energy_eV_per_atom": -0.434, "structure_is_from": "the Materials Project"}, {"formula": "CrIr", "space_group": "Pmma", "share_of_atoms": 0.167, "formation_energy_eV_per_atom": -0.249, "structure_is_by_analogy": true}, {"formula": "Cr", "share_of_atoms": 0.083}], "energy_above_that_mixture_meV_per_atom": 13}, "notes_on_the_results": {"notes": ["The formation energy is relative to hcp Sc (ferromagnetic in r²SCAN, unlike the real metal; the moments lower that metal by about 40 meV per Sc atom), antiferromagnetic bcc Cr, fcc Ir and rhombohedral Sb.", "In its magnetic order, a distortion strains the crystal by up to 0.4% and shifts atoms by up to 0.02 Å, which is averaged out in the structure that is given."]}, "run_times": {"relaxation_and_ground_state": ["The learned potential PET-OMat, first guess at the structure, which DFT may not use (12 atoms): 8 s on 4 vCPUs (Intel Xeon).", "Our DFT code, r²SCAN single point, 4 runs (12 atoms): from 33 s (140 k-points, light settings) to 70 s (144 k-points, spin-polarised, light settings) on 4 vCPUs (Intel Xeon), summing to 3.8 min.", "Our DFT code, r²SCAN single point, 10 runs (spin-polarised): from 21 s (12 atoms, 140 k-points, light settings) to 92 s (24 atoms, 192 k-points) on 16 vCPUs (Intel Xeon), summing to 8.1 min.", "Our DFT code, r²SCAN relaxation, 3 runs (spin-polarised): from 74 s to 97 s (both of those: 24 atoms, 72 k-points, 5 steps) on 16 vCPUs (Intel Xeon), summing to 4.2 min.", "Our DFT code, r²SCAN single point with band energies (24 atoms, 192 k-points, bands at 134 k-points, spin-polarised): 6.4 min on 16 vCPUs (Intel Xeon).", "Our DFT code, r²SCAN single point with density of states (24 atoms, 54 k-points, 432-point k-mesh for the density of states, spin-polarised): 4.3 min on 16 vCPUs (Intel Xeon).", "Our DFT code, r²SCAN+SOC single point with density of states (24 atoms, 54 k-points, 432-point k-mesh for the density of states): 8.3 min on 16 vCPUs (Intel Xeon).", "Together these used 8.6 vCPU-hours."]}}